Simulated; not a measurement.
{"formula": "ZnSe", "space_group": "F-43m", "property": "a dopant's or impurity's charge states, levels and formation energy", "of": {"defect": "Li on Zn's site"}, "series": ["Guests on Zn's site in ZnSe (F-43m)", "Li on Zn's site in different crystals"], "results": {"r²SCAN": {"method": {"name": "r²SCAN supercell at one k-point, searched from several starting structures in PBEsol, corrected for its size, and set against HSE06's band edges, with the energies of the states that are stable or nearly so from a larger supercell of 128 atoms", "program": "VASP 6.6.1 for the supercells and the alignment of the band edges, and our DFT code for the host's permittivities, gap in HSE06 and competing phases, with our own scripts for the search, the relaxations and the size correction", "known_error": "As it's run here, 23 levels of single acceptors were 0.20 eV from measured ones on average, or 48% of their mean depth, and mostly too deep. It gave no value for 1 more, which may be the harder ones. The tests of the method as it's run here weren't blind: the calculation, and our rules for which values count, were refined after results on those cases had been seen, though nothing was fitted to them. With earlier builds and no larger supercell, a blind test missed our pass mark on 15 acceptors, whose depths were 0.20 eV from measured ones on average (75% of the mean depth), and mostly too large. Formation energies were checked only for 8 interstitial 3d metals in Si, and were 0.43 eV (16%) from measured ones on average, and mostly too low.", "formation_energies": "They are VASP's, all raised by 0.02 eV, which is our DFT code's difference from it on single points at a charge of −1, each with its own elements. That is because VASP's PAW files here are lighter."}, "values": {"host_band_gap_in_HSE06_eV": 2.42, "stable_charges": [0, -1], "transition_levels": [{"charges": "0/-1", "rests_on": "a hydrogen-like model with r²SCAN's band mass", "above_valence_band_eV": 0.11, "below_conduction_band_eV": 2.31, "kind": "shallow acceptor"}], "formation_energy_with_fermi_level_at_valence_band_top_eV": {"0": 1.09, "-1": 1.2}, "formation_energy_with_fermi_level_in_mid_gap_eV": -0.01, "growth_for_these_energies": {"favours_the_defect": "most", "chemical_potentials_from_elements_at_0_K_eV": {"Li": -2.15, "Zn": -1.7}, "in_equilibrium_with": ["elemental Se", "solid Li₂Se from the Materials Project"]}}, "bader_charges": {"method": "Bader's partition of r²SCAN's density in our DFT code, on VASP's structures and spins, in units of e. They are usually much smaller than formal charges.", "by_the_cell's_charge": {"−1": {"guest": 0.87, "atom_that_it_replaces": 0.84, "nearest_neighbours": [{"element": "Se", "count": 4, "mean_charge": -0.95, "in_the_perfect_crystal": -0.84}]}}}, "second_code": {"method": "Our DFT code repeated the stable states in r²SCAN as single points on VASP's structures and spins, with its own PAW files and its own energies of the elements. It then searched each for a lower electronic state, with the spin free and the atoms held. The structures, the band edges, any change in a larger supercell and any hydrogen-like estimate are taken from the first calculation, so those aren't checked.", "formation_energy_from_the_elements_in_mid_gap": {"VASP_eV": -0.47, "dft_eV": -0.45, "difference_as_percent": 4.0}, "search_by_charge": {"−1": "It found no state more than 0.05 eV lower."}}}, "HSE06": {"method": {"name": "HSE06 supercell at one k-point, with the atoms relaxed from where r²SCAN left them after a search in PBEsol, and corrected for its size, with r²SCAN's changes of energy in a larger supercell of 128 atoms", "program": "Our DFT code, after the semilocal runs in VASP 6.6.1, with our own scripts for the search, the relaxations and the size correction", "known_error": "As it's run here, 22 levels of single acceptors were 0.12 eV from measured ones on average, or 29% of their mean depth. It gave no value for 2 more, which may be the harder ones. The tests of the method as it's run here weren't blind: the calculation, and our rules for which values count, were refined after results on those cases had been seen, though nothing was fitted to them."}, "values": {"host_band_gap_eV": 2.42, "stable_charges": [0, -1], "transition_levels": [{"charges": "0/-1", "rests_on": "a hydrogen-like model with r²SCAN's band mass", "above_valence_band_eV": 0.11, "below_conduction_band_eV": 2.31, "kind": "shallow acceptor"}]}}, "DD-RSH-CAM": {"method": {"name": "DD-RSH-CAM supercell at one k-point, with the atoms relaxed from where r²SCAN left them after a search in PBEsol, and corrected for its size, with r²SCAN's changes of energy in a larger supercell of 128 atoms", "program": "Our DFT code, after the semilocal runs in VASP 6.6.1, with our own scripts for the search, the relaxations and the size correction", "known_error": "As it's run here, 20 levels of single acceptors were 0.53 eV from measured ones on average, or 122% of their mean depth, and mostly too deep. We count that as a miss. It gave no value for 4 more, which may be the harder ones. The tests of the method as it's run here weren't blind: the calculation, and our rules for which values count, were refined after results on those cases had been seen, though nothing was fitted to them."}, "values": {"host_band_gap_eV": 3.08, "stable_charges": [1, -1], "further_charges_may_be_stable": true, "transition_levels": [{"charges": "+1/-1", "above_valence_band_eV": 0.21, "below_conduction_band_eV": 2.87}]}}}, "formation_energy_from_the_elements_in_mid_gap": {"about": "The guest comes from its element at 0 K, and any atom that it replaces returns to its own, so no compound limits their chemical potentials. The Fermi level is in the middle of HSE06's gap, and each method has its own lowest charge there. The elements have r²SCAN's structures and magnetic orders in each method, but for weak moments and moves worth under 0.05 eV, and any change that r²SCAN found in a larger supercell is added in each. Unless it's noted otherwise, the r²SCAN and rev-vdW-DF2 values are VASP's, shifted by our DFT code's difference from it on single points in r²SCAN. The HSE06 value comes from the same code and supercells as its levels, with no dispersion forces. The rev-vdW-DF2 value comes from single points in VASP on r²SCAN's structures and spins, at each charge within 0.5 eV of the lowest in r²SCAN. HSE06's and rev-vdW-DF2's formation energies haven't been checked against measurements.", "r²SCAN": {"program": "VASP, shifted towards our DFT code", "charge": -1, "energy_eV": -0.45}, "HSE06": {"program": "our DFT code", "charge": -1, "energy_eV": -0.26, "by_charge_with_fermi_level_at_valence_band_top_eV": {"−1": 0.95}}, "rev-vdW-DF2": {"program": "VASP, shifted towards our DFT code", "charge": -1, "energy_eV": -0.48}, "agreement": {"on_the_sign": "they agree", "spread_eV": 0.22, "spread_as_percent_of_the_mean_size": 55}}, "explaining_quantities": {"about": "These are for the first supercell, and the charges that came out stable, except those whose energy is only an estimate. Each functional relaxes from the last one's structure, and stops once it's predicted to gain under 8 meV more (16 in r²SCAN, after its first step), so distances may be a few hundredths of an Å off its own minimum, or still the last one's. One k-point can split bonds that should be equal, by as much as 6% for a soft centre in a narrow gap, and so a splitting of that size doesn't show a real distortion. A guest's move off its site may be false too. Orbitals are Kohn–Sham ones at the supercell's one k-point, which misses the band edges, and count from that functional's own valence-band top with no correction for the cell's charge, so they aren't transition levels. The nearest atoms needn't all be bonded.", "host_band_edges_on_r²SCAN's_structure_with_the_mean_potentials_aligned": {"r²SCAN": {"valence_band_top_eV": 0.0, "conduction_band_bottom_eV": 1.86}, "HSE06": {"valence_band_top_eV": -0.34, "conduction_band_bottom_eV": 2.08}}, "host_static_permittivity_in_r²SCAN_principal_values": [9.5, 9.5, 9.5], "r²SCAN": {"moments_and_shares": "within VASP's atomic spheres", "nearest_atoms_of_the_replaced_atom_Å": {"Se": [2.45, 2.45, 2.46, 2.46]}, "by_charge": {"-1": {"no_atom_moved_in_this_functional": true, "nearest_atoms_Å": {"Se": [2.46, 2.46, 2.46, 2.47]}, "guest_off_its_site_Å": 0.05, "largest_move_of_a_host_atom_Å": 0.06, "the_cell's_moment_μB": 0, "highest_filled_orbital": {"eV": 0.0, "percent_on_the_guest": 0}, "lowest_empty_orbital": {"eV": 2.99, "percent_on_the_guest": 0}}}}, "HSE06": {"moments_and_shares": "Hirshfeld's and Voronoi's, in our DFT code", "nearest_atoms_of_the_replaced_atom_Å": {"Se": [2.45, 2.45, 2.46, 2.46]}, "by_charge": {"-1": {"no_atom_moved_in_this_functional": true, "nearest_atoms_Å": {"Se": [2.46, 2.46, 2.46, 2.47]}, "guest_off_its_site_Å": 0.05, "largest_move_of_a_host_atom_Å": 0.06, "the_cell's_moment_μB": 0, "highest_filled_orbital": {"eV": -0.03, "percent_on_the_guest": 1}, "lowest_empty_orbital": {"eV": 3.61, "percent_on_the_guest": 0}}}}, "DD-RSH-CAM": {"moments_and_shares": "Hirshfeld's and Voronoi's, in our DFT code", "nearest_atoms_of_the_replaced_atom_Å": {"Se": [2.45, 2.45, 2.46, 2.46]}, "by_charge": {"+1": {"nearest_atoms_Å": {"Se": [2.33, 2.33, 2.48, 2.5]}, "guest_off_its_site_Å": 0.62, "largest_move_of_a_host_atom_Å": 0.86, "the_cell's_moment_μB": 0, "highest_filled_orbital": {"eV": -0.12, "percent_on_the_guest": 2}, "lowest_empty_orbital": {"eV": 2.53, "percent_on_the_guest": 1}}, "-1": {"nearest_atoms_Å": {"Se": [2.42, 2.42, 2.43, 2.44]}, "guest_off_its_site_Å": 0.05, "largest_move_of_a_host_atom_Å": 0.06, "the_cell's_moment_μB": 0, "highest_filled_orbital": {"eV": -0.03, "percent_on_the_guest": 1}, "lowest_empty_orbital": {"eV": 4.26, "percent_on_the_guest": 0}}}}}, "structure": {"host": {"relaxed_in": "r²SCAN", "relaxed_by": "our DFT code", "cell": {"a": 5.667}, "sites": [["Zn", "4a", 0, 0, 0], ["Se", "4c", 0.25, 0.25, 0.25]], "starting_structure": "a measured one from the Crystallography Open Database"}, "defect_in_r²SCAN": {"supercell_vectors_Å": [[-8.5, 0.0, 8.5], [0.0, 8.5, 8.5], [-8.5, 8.5, 0.0]], "the_16_nearest_atoms_from_the_guest_by_charge_Å": {"-1": [["Se", 1.43, -1.38, -1.45], ["Se", -1.45, -1.38, 1.43], ["Se", 1.4, 1.47, 1.4], ["Se", -1.41, 1.46, -1.41], ["Zn", -0.05, -2.77, 2.81], ["Zn", 2.81, -2.77, -0.05], ["Zn", 0.03, -2.77, -2.83], ["Zn", 2.8, 0.09, 2.8], ["Zn", -2.83, -2.77, 0.03], ["Zn", -2.82, 0.1, -2.81], ["Zn", 2.81, 0.02, -2.83], ["Zn", -2.83, 0.02, 2.81], ["Zn", 2.8, 2.87, 0.02], ["Zn", 0.02, 2.87, 2.8], ["Zn", -0.05, 2.86, -2.82], ["Zn", -2.82, 2.86, -0.04]]}}}, "notes": {"on all the methods": ["Charges from +1 to −1 were calculated, in a supercell of 54 atoms whose images lie 12.0 Å apart. There, at one mean-value k-point, away from Γ, VASP relaxed 27 defect structures with PBEsol, and then, with r²SCAN, the best at each charge that the defect held. A relaxation stops, often at its first step in the second functional, once it is predicted to gain under 4 meV more in the first or 8 meV in the second (16 after its first step), and that gain is counted. One that runs out of steps may have up to 50 meV left. The size correction (after Kumagai and Oba) uses a static permittivity of 9.5. Of the structures in PBEsol, 16 began from random distortions, at charges of +1 and −1, and twelve of these came to no usable end. Where PBEsol left other forms near the best there, the lowest few were relaxed in r²SCAN too. Last, two in PBEsol began from the best structure of a nearby charge. That stage found no clearly lower state that is counted.", "Only the nearest neighbours are listed, so longer bonds may be left out.", "Every value leaves out spin–orbit coupling, which in r²SCAN narrows the host's gap by 0.12 eV (7%).", "The host was relaxed with its symmetry kept. On a coarser k-mesh that both codes took, VASP's gap with the supercell's PAW files differs from our DFT code's in HSE06 by −0.020 eV (−0.8%), and in DD-RSH-CAM by −0.033 eV (−1.1%).", "DD-RSH-CAM's share of exact exchange comes from the electronic permittivity in r²SCAN, and wasn't made self-consistent. Fitted to the screening in the random-phase approximation on r²SCAN's bands, its inverse range is 1.23 Å⁻¹.", "The search can still miss a lower structure. In 91 settled defects of a random sample, twelve further random starting structures at each charge that they held lowered the least energy at some Fermi level by over 0.1 eV in 11, in r²SCAN's first supercell. The median of those falls was 0.4 eV (17% of the gap), and the largest 1.9 eV. Counting unstable charges too, 27 of 424 states fell by over 0.1 eV. This record's values include no such further random structures.", "To scale any error here, 0.1 eV is 4.1% of this crystal's gap in HSE06. The tests and other runs of ours that the methods' notes cite mostly used earlier builds of the programs."], "on r²SCAN": ["Aligned by the mean electrostatic potential, HSE06's valence-band top lies 0.34 eV below r²SCAN's, and its conduction-band bottom 0.22 eV above r²SCAN's, whose gap is 1.86 eV with the supercell's settings. Unless it is said below, a deep level stays put while those edges move, so its depth changes by that edge's shift.", "With r²SCAN, VASP also relaxed the states that are stable or nearly so in a larger supercell, of 128 atoms whose images lie 16.0 Å apart, and corrected them likewise. That changed their energies by −0.01 eV at −1. The results include those changes, while the structures are the first cell's. Any other charge takes the change of the nearest one that was repeated. Counting from the valence-band top, the first cell alone gave (0/−1) shallow, about 0.11 eV from the valence-band top by a hydrogen-like model.", "The level (0/−1) is shallow: no deeper state of its hole was found by a search that began in PBEsol, and a hydrogen-like model with a calculated band mass of 0.74 free-electron masses binds it by roughly 0.11 eV. No positive state was found to be stable in the gap (though the crossing (+1/−1) lies only 0.14 eV inside the valence band).", "At a charge of −1, it has 4 Se at 2.46 Å, where Zn had 4 Se at 2.45 Å.", "At a charge of +1 it or the atoms near it can rearrange, but the best such structure that was found misses being stable by 0.38 eV where it comes nearest: it has 4 Se at 2.37 to 2.54 Å, where Zn had 4 Se at 2.45 Å, and lies 0.6 Å off the site, and 2 Se atoms have moved 0.8 Å off their sites, and two Se have formed a bond of 2.43 Å.", "With the Fermi level less than 1.22 eV below the conduction-band bottom its energy is below zero, so it would form until it had pushed the Fermi level back.", "HSE06 often makes so wide a gap too narrow, by a few tenths of an eV or, in the widest, by over 2 eV, so levels may lie further from one edge or both than is given, and one just inside the true gap may be missed. The edges' error also passes into the formation energies of charged states, and of those with a shallow or localised carrier.", "The chemical potentials rest on energies at 0 K in r²SCAN, by our DFT code, of the elements, the host and any competing phases, each relaxed within its symmetry and searched for lower magnetic states in small cells. Those phases were picked from lists of known and predicted crystals by earlier calculations and learned potentials' estimates, so one may have been missed. Unmeasured cells that seem to be only the host with a little of the guest weren't counted."], "on HSE06": ["Our DFT code then relaxed the perfect cell and three of the defect's structures in HSE06, on the same lattice. The perfect cell's atoms hardly moved. The valence-band top is the perfect cell's highest level, moved by HSE06's step from its k-point to the true top, and the gap of 2.4 eV is HSE06's by our DFT code.", "At each structure's end our DFT code searched for a lower electronic state, with the net spin free. The atoms were held in that search, so it can miss a state that is lower only once they have moved. For the states that count it found none more than 0.03 eV lower.", "With r²SCAN, VASP also relaxed the states that are stable or nearly so in a larger supercell, of 128 atoms whose images lie 16.0 Å apart, and corrected them likewise. That changed their energies by −0.01 eV at −1. HSE06 wasn't run in that cell, and its energies at those charges are given the same changes. Any other charge takes the change of the nearest one that was repeated.", "As the Fermi level rises through the gap, the defect's charge goes from 0 to −1. (0/−1) is shallow: no deeper state of its hole was found, and a hydrogen-like model with a calculated band mass of 0.74 free-electron masses binds it by roughly 0.11 eV. No positive state was found to be stable in the gap (though the crossing (+1/−1) lies only 0.05 eV inside the valence band).", "Counting from the valence-band top, the study from r²SCAN's energies, in the same gap, has (0/−1) shallow, about 0.11 eV from the valence-band top by a hydrogen-like model.", "At a charge of −1, it has 4 Se at 2.46 Å, where Zn had 4 Se at 2.45 Å.", "At a charge of +1 it can rearrange, but the best such structure that was found misses being stable by 0.22 eV where it comes nearest: it has 4 Se at 2.35 to 2.52 Å, where Zn had 4 Se at 2.45 Å, and lies 0.6 Å off the site, and 2 Se atoms have moved 0.8 to 0.9 Å off their sites, and two Se have formed a bond of 2.38 Å.", "In HSE06 some of the charge is in a band at a charge of 0, so that state is left out.", "The defect's own relaxation in HSE06 gained 0.01 eV at +1 and 0.00 eV at −1.", "These further numbers aren't settled. A state at a charge of 0 isn't counted, since some of the charge is in a band. If it is counted, then by HSE06's own states, at +1, 0 and −1, (0/−1) lies 0.22 eV above the valence-band top. The energy of so spread a hole depends on the cell. At its one k-point, the perfect crystal's highest filled level lies 0.11 eV below the valence-band top, and the hole gains up to 0.11 eV by exchange with itself.", "A shallow level's depth isn't the hybrid's own, since the model takes the mass and permittivity that the study in r²SCAN used. HSE06 often makes so wide a gap too narrow, by a few tenths of an eV or, in the widest, by over 2 eV, so levels may lie further from one edge or both than is given, and one just inside the true gap may be missed."], "on DD-RSH-CAM": ["Our DFT code then relaxed the perfect cell and three of the defect's structures in DD-RSH-CAM, on the same lattice. The perfect cell's atoms hardly moved. The valence-band top is the perfect cell's highest level, moved by DD-RSH-CAM's step from its k-point to the true top, and the gap of 3.1 eV is DD-RSH-CAM's by our DFT code. DD-RSH-CAM's share of exact exchange falls from 100% at short range to 16% at long range, which is the inverse of the crystal's electronic permittivity, and is half way between at 0.4 Å.", "At each structure's end our DFT code searched for a lower electronic state, with the net spin free. The atoms were held in that search, so it can miss a state that is lower only once they have moved. For the states that count it found none more than 0.03 eV lower.", "With r²SCAN, VASP also relaxed the states that are stable or nearly so in a larger supercell, of 128 atoms whose images lie 16.0 Å apart, and corrected them likewise. That changed their energies by −0.01 eV at −1. DD-RSH-CAM wasn't run in that cell, and its energies at those charges are given the same changes. Any other charge takes the change of the nearest one that was repeated.", "As the Fermi level rises through the gap, the defect's charge goes from +1 to −1. (+1/−1) lies 0.21 eV above the valence-band top and 2.87 eV below the conduction-band bottom. It takes more than one electron at once (negative U), and there the charge 0 lies 0.10 eV higher by a hydrogen-like estimate.", "Counting from the valence-band top, the study from r²SCAN's energies, in HSE06's gap of 2.4 eV, has (0/−1) shallow, about 0.11 eV from the valence-band top by a hydrogen-like model.", "At a charge of −1, it has 4 Se at 2.43 Å, where Zn had 4 Se at 2.45 Å. At a charge of +1, it has 4 Se at 2.33 to 2.50 Å, where Zn had 4 Se at 2.45 Å, and lies 0.6 Å off the site, and 2 Se atoms have moved 0.8 to 0.9 Å off their sites, and two Se have formed a bond of 2.36 Å.", "In DD-RSH-CAM some of the charge is in a band at a charge of 0, so that state is left out.", "The defect's own relaxation in DD-RSH-CAM gained 0.05 eV at +1 and 0.02 eV at −1.", "These further numbers aren't settled. A state at a charge of 0 isn't counted, since some of the charge is in a band. If it is counted, then by DD-RSH-CAM's own states, at +1, 0 and −1, (+1/0) lies 0.03 eV above the valence-band top, and (0/−1) lies 0.39 eV above the valence-band top. The energy of so spread a hole depends on the cell. At its one k-point, the perfect crystal's highest filled level lies 0.11 eV below the valence-band top, and the hole gains up to 0.26 eV by exchange with itself.", "A charge of 0 came out stable in r²SCAN, and here its energy is only an estimate, so the level that skips it may be false.", "This Li has no valence electron left to give once the defect's charge is −1, so at +1 the further holes are on the host's atoms."]}, "run_times": ["HSE06 single point, with a search for lower states, in our DFT code (54 atoms): 14 s on one H200.", "HSE06 relaxation, with a search for lower states, in our DFT code, 4 runs (54 atoms): 12 to 15 s each on one H200.", "HSE06 band edges of the host in our DFT code (2 atoms): 4 s on 16 vCPUs (AMD EPYC).", "DD-RSH-CAM single point, with a search for lower states, in our DFT code (54 atoms): 19 s on one H100.", "DD-RSH-CAM relaxation, with a search for lower states, in our DFT code (54 atoms): 18 s on one H100.", "DD-RSH-CAM band edges of the host in our DFT code (2 atoms): 8 s on 16 vCPUs (AMD EPYC).", "DD-RSH-CAM relaxation, with a search for lower states, in our DFT code, 3 runs (54 atoms): 18 to 27 s each on one H200.", "HSE06 single point of a reference in our DFT code, 2 runs (1 to 2 atoms): 7 to 15 s each on 8 vCPUs (AMD EPYC).", "r²SCAN single point, with a search for lower states, in our DFT code, 2 runs (54 atoms): 37 to 63 s each on 8 vCPUs (AMD EPYC, Intel Xeon).", "r²SCAN single point of a reference in our DFT code, 2 runs (1 to 2 atoms): 2 to 4 s each on 8 vCPUs (AMD EPYC)."]}